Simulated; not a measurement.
{"formula": "GaSnMoO6", "space_group": "P4_2nm", "property": "dielectric response", "method": {"name": "r²SCAN+U (U = 2.7 eV on Mo) finite displacements for the vibrations and the Born charges, by forces and Berry phases, and HSE06 perturbation theory for the electronic permittivity, at 0 K, in its magnetic order", "program": "dft", "known_error": "In our tests of this method on magnetic insulators in which HSE06 gave a value, most of them with a U, the electronic permittivity was typically 5% from the measured one (12 crystals, whose mean errors reached 10%), and the static one typically 7% (15, many measured at room temperature, whose mean errors reached 21%), but no tested crystal had a moment on a 4d or 5d metal."}, "notes": ["Perturbation theory here doesn't take r²SCAN with spin, so the electronic permittivity is HSE06's, on the same structure.", "The indices and the reflectance, at normal incidence, hold well below the gap and above the vibrations, and the polarisability is by Clausius and Mossotti's relation. A single permittivity is a mean over directions, and the single index and the reflectance follow from the mean electronic permittivity. The principal indices are listed lowest first, and the birefringence is their spread.", "Tensors have x along a and y in the plane of a and b, and a Born tensor is that of the atom at its site's listed position, with a row for each direction of the field. An element's sites are numbered in the structure's order.", "The listed frequencies are harmonic, at Γ and transverse, with each degenerate set given once. Stability away from Γ wasn't calculated.", "The static permittivity is for a cell that keeps its shape, so it leaves out any part from a piezoelectric strain.", "The values leave out spin–orbit coupling.", "The remaining notes are on the crystal's structure and ground state.", "The gap in r²SCAN+U may be too narrow, but a U on Mo or W can also open a gap in a crystal that is really a metal.", "r²SCAN+U can choose the wrong magnetic order, or give one to a crystal that really has none.", "A U can give moments to a compound with one d electron that really has none, as it does the metal SrVO₃, and VO₂, whose ions really pair."], "structure": {"cell": {"a": 4.612, "c": 9.358}, "sites": [["Ga", "2a", 0, 0, 0], ["Sn", "2a", 0, 0, 0.334], ["Mo", "2a", 0, 0, 0.6672], ["O", "4c", 0.1885, 0.1885, 0.8338], ["O", "4c", 0.1989, 0.1989, 0.5057], ["O", "4c", 0.2032, 0.2032, 0.163]], "relaxed_in": "r²SCAN+U (U = 2.7 eV on Mo)", "starting_structure": "a calculated one from the Alexandria database"}, "values": {"static_permittivity": 26.5, "electronic_permittivity": 5.05, "ionic_permittivity": 21.5, "refractive_index": 2.25, "principal_refractive_indices": [2.194, 2.194, 2.347], "birefringence": 0.152, "reflectance_below_the_gap": 0.147, "electronic_polarisability_Å3_per_formula_unit": 13.6, "static_permittivity_tensor": [[30.8, 0, 0], [0, 30.8, 0], [0, 0, 18.1]], "electronic_permittivity_tensor": [[4.81, 0, 0], [0, 4.81, 0], [0, 0, 5.51]], "born_charges_e": [{"site": "Ga", "mean": 3.79, "tensor": [[3.73, -0.3, 0], [-0.3, 3.73, 0], [0, 0, 3.9]]}, {"site": "Sn", "mean": 4.65, "tensor": [[4.54, -0.3, 0], [-0.3, 4.54, 0], [0, 0, 4.86]]}, {"site": "Mo", "mean": 6.8, "tensor": [[6.62, -1.48, 0], [-1.48, 6.62, 0], [0, 0, 7.16]]}, {"site": "O1", "mean": -2.45, "tensor": [[-2.19, -0.76, -0.64], [-0.76, -2.19, -0.64], [-0.75, -0.75, -2.96]]}, {"site": "O2", "mean": -2.4, "tensor": [[-2.09, -0.69, 0.62], [-0.69, -2.09, 0.62], [0.66, 0.66, -3.01]]}, {"site": "O3", "mean": -2.77, "tensor": [[-3.16, -1.82, 0.08], [-1.82, -3.16, 0.08], [0.1, 0.1, -1.98]]}], "infrared_active_frequencies_cm-1": [108, 128, 198, 223, 265, 269, 291, 305, 311, 312, 396, 440, 485, 490, 508, 519, 578, 591, 608, 627, 703, 782], "permittivity_that_each_adds": [1.36, 0.95, 8.72, 0.73, 0.06, 1.39, 1.89, 0.15, 0.36, 0.1, 3.65, 0.29, 0.0, 0.66, 0.07, 0.14, 0.02, 0.63, 0.0, 0.3, 0.02, 0.01], "other_optical_frequencies_cm-1": [146, 151, 238, 241, 251, 273, 361, 384, 422, 496, 595, 637, 647, 697, 808], "highest_polar_longitudinal_frequency_cm-1": 789}, "ground_state": {"method": "r²SCAN+U", "program": "dft", "energy_above_hull_meV_per_atom": 14, "magnetic_order": "antiferromagnetic"}, "notes_on_the_results": {"notes": ["Of the 21.5 that the ions add to the mean permittivity, 8.72 comes from the vibration at 198 cm⁻¹ (kinetic energy 73% O and 19% Sn), 3.65 from that at 396 cm⁻¹ (67% O and 29% Mo) and 1.89 from that at 291 cm⁻¹ (68% O and 17% Ga). The lowest vibration that adds 0.1 or more is at 108 cm⁻¹ (56% Sn and 37% Mo), and adds 1.36. The polar vibrations' mean frequency, weighted by what each adds and taken over inverse squares, is 209 cm⁻¹.", "The lowest optical vibration's kinetic energy is 56% Sn and 37% Mo, and the highest one's 100% O.", "For comparison, the crystal was relaxed again and calculated wholly in PBEsol, with a U of 4.38 eV on Mo. Its volume there is 0.2% larger. Its gap on the k-mesh is then 2.03 eV. That gives a mean electronic permittivity of 5.83 and a static one of 26.9, with the lowest vibration at 105 cm⁻¹. That relaxation, and any run in PBEsol with phonons or Berry phases, count in this record's times, but not in its values."]}, "run_times": {"this_property": ["r²SCAN+U finite-difference Γ-point phonons with their ground state (18 atoms, 64 k-points, spin-polarised): 5.6 min on 16 vCPUs (AMD EPYC).", "r²SCAN+U single point with Berry-phase polarisation, 22 runs (18 atoms, 147 k-points, spin-polarised): 12 to 38 s each on 16 vCPUs (AMD EPYC), summing to 7.5 min.", "HSE06 single point (18 atoms, 32 k-points, spin-polarised): 2.2 min on 16 vCPUs (AMD EPYC).", "HSE06 DFPT permittivity and Born charges with their ground state (18 atoms, 32 k-points, spin-polarised): 8.4 min on 32 vCPUs (AMD EPYC).", "PBEsol+U single point, 5 runs (18 atoms, spin-polarised): from 14 s (32 k-points, light settings) to 40 s (192 k-points) on 4 vCPUs (AMD EPYC), summing to 1.8 min.", "PBEsol+U search for the lowest filling of the orbitals, 2 runs (18 atoms, 16 k-points, spin-polarised, light settings): 9 to 60 s each on 4 vCPUs (AMD EPYC).", "PBEsol+U relaxation (18 atoms, 75 k-points, spin-polarised, 5 steps): 16 s on 16 vCPUs (AMD EPYC).", "PBEsol+U single point with band energies, 3 runs (18 atoms, 192 k-points, spin-polarised): from 17 s (bands at 53 k-points) to 26 s (bands at 88 k-points) on 16 vCPUs (AMD EPYC), summing to 63 s.", "PBEsol+U DFPT Γ-point phonons, permittivity and Born charges with their ground state (18 atoms, 64 k-points, further k-points of its own for the field's response, spin-polarised): 1.9 min on 16 vCPUs (AMD EPYC).", "Together these used 9.6 vCPU-hours."]}}